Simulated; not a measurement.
{"formula": "Ca2MgF6", "space_group": "P4_2/mnm", "property": "elastic stiffness", "method": {"name": "r²SCAN, from the stresses under strains of about 1% with the atoms relaxed, at 0 K", "program": "dft", "known_error": "In our tests of r²SCAN on semiconductors and insulators without moments, the bulk modulus was typically 6% from the measured one (167 crystals), and the shear modulus 4%, mostly too high (57)."}, "notes": ["The constants are the independent ones, in Voigt's notation, with x along a and y in the plane of a and b.", "The first three moduli are a polycrystal's, as Hill's means of Reuss's and Voigt's bounds, and they give the sound speeds and the Debye temperature. The hydrostatic bulk modulus is a single crystal's, in the limit of zero pressure. The minimum conductivity is Cahill's estimate of what vibrations alone would carry in the same solid fully disordered, at high temperature, and isn't the crystal's.", "An elastically stable crystal can still have unstable vibrations.", "The remaining notes are on the crystal's structure and ground state.", "The gap of a halide in r²SCAN is typically 25 to 35% too narrow, by our tests."], "caution": "Some of these results are doubtful; see the notes after them.", "values": {"bulk_modulus_GPa": 81.3, "shear_modulus_GPa": 31.3, "young_modulus_GPa": 83.2, "poisson_ratio": 0.33, "elastically_stable": true, "elastic_constants_GPa": {"C11": 99.6, "C12": 76.7, "C13": 56.4, "C33": 159, "C44": 26.7, "C66": 76.9}, "density_g_per_cm3": 2.88, "hydrostatic_bulk_modulus_GPa": 80.6, "bulk_modulus_bounds_GPa": [80.6, 82.0], "shear_modulus_bounds_GPa": [25.3, 37.3], "universal_anisotropy_index": 2.4, "bulk_over_shear_modulus": 2.6, "young_moduli_along_x_y_z_GPa": [39.2, 39.2, 123], "linear_compressibilities_along_x_y_z_per_TPa": [4.74, 4.74, 2.92], "longitudinal_sound_speed_km_per_s": 6.54, "transverse_sound_speed_km_per_s": 3.3, "mean_sound_speed_km_per_s": 3.7, "debye_temperature_K": 457, "minimum_lattice_thermal_conductivity_W_per_m_K": 1.3}, "structure": {"cell": {"a": 4.995, "c": 10.111}, "sites": [["Ca", "4e", 0, 0, 0.334], ["Mg", "2a", 0, 0, 0], ["F", "4f", 0.2846, 0.2846, 0], ["F", "8j", 0.315, 0.315, 0.349]], "relaxed_in": "r²SCAN", "starting_structure": "a calculated one from the Alexandria database"}, "ground_state": {"method": "r²SCAN", "program": "dft", "energy_above_hull_meV_per_atom": 70, "magnetic_order": "none"}, "notes_on_the_results": {"notes": ["The crystal is so anisotropic that its polycrystal's shear modulus, and what follows from that, is only a rough guide."]}, "run_times": {"this_property": ["r²SCAN relaxation in a fixed cell for the elastic constants, 4 runs (18 atoms, 64 k-points, 4 steps): 9 to 11 s each on 16 vCPUs, summing to 39 s.", "r²SCAN relaxation in a fixed cell for the elastic constants (18 atoms, 64 k-points, 2 steps): 13 s on 4 vCPUs (AMD EPYC).", "Together these used 11 vCPU-minutes."]}}